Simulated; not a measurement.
{"property": "adsorption energy", "adsorbate": "Si(OH)(OtBu)3", "adsorbate_name": "tris(tert-butoxy)(hydroxy)silane", "adsorbate_formula": "C12H28O4Si", "surface": "bare Cu(111)", "series": ["Adsorption of Si(OH)(OtBu)3 on the metals, nitrides and oxides that meet in selective deposition, changing the surface"], "definition": "The energy of the slab with one adsorbate, less those of the relaxed clean slab and the free adsorbate, so that a negative one means binding. It has no zero-point, thermal or spin–orbit term.", "method": "Plane-wave PAW DFT, with a dipole correction and Gaussian smearing of 0.2 eV, extrapolated to none. r²SCAN+rVV10 relaxed the slabs at a cutoff of 570 eV with a shifted 2×2 mesh, and their energies are single points with a shifted 3×3 mesh. rev-vdW-DF2 and vdW-DF2 each relaxed the lowest structure and its references again, with no search of its own (so a looser form may be lower in it) and with the slab scaled to its own lattice, at 510 eV (570 for vdW-DF2). The free adsorbate is in a box, at Γ with 0.01 eV of smearing, relaxed from a conformer that the learned potential OrbMol chose. The DFT code's cutoffs are the middle of a smooth edge, and its single points have its search for lower electronic states. The slab's runs have no spin.", "slab": "The slab was cut from the bulk crystal, with 4 atomic layers. The lowest 2 are held at the bulk's places. Its pattern was then repeated in a wider cell. Its cell has 108 Cu, and one adsorbate on one side, which is 0.67 per nm².", "search": "The learned potential PET-MAD with D3 and another learned potential proposed poses from 240 starts and 48 further moves. DFT took a few steps in 10 trials, and went on to relax 5. The search was for the whole molecule, and didn't look for its reactions, whose products may lie much lower. Starts were put in contact, so a barrier may lie between the gas and a structure here.", "known_errors": "Against 16 measured energies of NH₃ and small organic molecules on Cu, Ag, Au and Pt, r²SCAN+rVV10 failed our check. It missed them by 0.22 eV on average (31% of their mean), always binding too strongly, and changes between like cases by 0.22 eV (42%). The other methods' errors in the energies were 11% in rev-vdW-DF2, 34% in vdW-DF2 and 55% in RPBE (4 cases). None of those adsorbates had Si. Against the RPA on its own structures, on Cu, Ru, Mo and TiN, r²SCAN+rVV10 bound molecules more strongly by 0.42 eV on average (44%, in 38 cases), and atoms and radicals by 0.45 eV (12%, in 17). rev-vdW-DF2 did so by 21% and 13%. In 70 random cases, two searches that were at least as thorough as this one differed by over 0.05 eV in five (by up to 1.2 eV, or about 50%), and in a sixth only one of them found a minimum with the molecule whole. So a lower structure is missed in a few per cent or more. In 25 cases, 1.3 to 2 times the area moved the energy by 0.02 eV on average (1%), and 0.19 at most. On ten metallic faces two more held layers moved CO's and O's energies by 0.06 eV on average (2%), and by 0.13 at most.", "adsorption_energy_eV": {"r²SCAN+rVV10": -1.31, "rev-vdW-DF2": -0.98, "vdW-DF2": -0.81}, "agreement": "The 3 functionals agree on the sign. They span 0.50 eV, or 38% of r²SCAN+rVV10's value.", "log10_of_the_desorption_rate_per_s": {"about": "Only an estimate, which takes the binding energy for the barrier. Its prefactor of 1e16 per second is assumed, and could be off by two or three powers of ten. Each 0.1 eV of error in the energy is about another, and r²SCAN+rVV10 mostly binds too strongly, so the true rate is probably higher, and may lie outside the range. A reaction may come first.", "150 °C": {"r²SCAN+rVV10": 0, "range_over_the_functionals": [0, 6]}, "300 °C": {"r²SCAN+rVV10": 4, "range_over_the_functionals": [4, 9]}}, "in_r²SCAN+rVV10": {"geometry": {"about": "A bond here is a distance within 0.4 Å of the sum of two covalent radii, or 0.3 Å with H.", "binding": "1 of its O is bonded to 1 Cu of the surface.", "bonds_to_the_surface": {"adsorbate O (which had bonds to 1 H and 1 Si) to surface Cu": {"ang": [2.11], "bond_index_ICOBI": [0.11]}}, "height_of_its_lowest_O_over_the_outermost_Cu_ang": 2.15, "its_most_changed_bonds_free_and_adsorbed_ang": {"Si–O": [[1.638, 1.665], [1.623, 1.611], [1.623, 1.616], [1.623, 1.621]], "C–O": [[1.443, 1.456], [1.444, 1.454], [1.444, 1.449]]}, "angles_free_and_adsorbed_deg": {"at its bonded O": [[115.2], [114.7]]}, "largest_move_in_the_slab_but_for_H_ang": {"Cu": 0.06}, "shortest_distance_to_its_periodic_images_ang": 4.74}, "parts_of_the_energy_eV": {"straining_the_slab": 0.03, "straining_the_adsorbate": 0.17, "between_its_periodic_images_without_the_slab": -0.01, "joining_the_two_in_those_shapes": -1.5}, "rVV10's_term_within_the_whole_eV": -0.88, "bader_charges_e": {"net_on_the_adsorbate's_atoms": -0.05, "at_its_closest_bonds_before_and_after": {"adsorbate O (which had bonds to 1 H and 1 Si)": [-1.43, -1.43], "surface Cu": [-0.03, 0.17]}}, "dipole_of_the_free_adsorbate_debye": 0.4, "work_function_clean_and_covered_eV": [4.94, 3.91], "d_band_centre_of_the_clean_site_from_the_fermi_level_eV": {"Cu": -2.6}, "other_relaxed_structures": [{"binding": "1 of its O is bonded to 1 Cu of the surface.", "closest_bonds": ["adsorbate O (which had bonds to 1 H and 1 Si) to surface Cu, 2.15 Å"], "energy_from_the_same_zero_eV": -1.27}, {"binding": "No atom of it is within bonding distance of the surface, and it has no ordinary hydrogen bond.", "energy_from_the_same_zero_eV": -0.96}], "structure": {"about": "In Å, from the slab's nearest atom, with z along the outward normal.", "cell_ang": [[13.081, 0.0, 0.0], [-6.541, 11.329, 0.0], [0.0, 0.0, 30.0]], "adsorbate": ["Si -0.38 -0.53 3.49", "O 0.04 0.27 2.09", "H 0.64 1.02 2.21", "C 2.77 -2.81 3.86", "C 2.09 -1.53 4.33", "C 2.09 -1.43 5.85", "C 2.76 -0.32 3.70", "O 0.71 -1.64 3.89", "H 3.81 -2.83 4.16", "H 2.73 -2.88 2.77", "H 2.26 -3.68 4.27", "H 3.11 -1.38 6.23", "H 1.55 -0.53 6.16", "H 1.59 -2.30 6.28", "H 2.28 0.61 4.02", "H 3.81 -0.27 3.99", "H 2.73 -0.38 2.60", "C -1.46 2.15 6.14", "C -1.19 1.86 4.67", "C -2.49 1.78 3.88", "C -0.27 2.93 4.08", "O -0.48 0.59 4.66", "H -2.08 1.36 6.57", "H -0.53 2.19 6.70", "H -1.98 3.10 6.25", "H -3.15 1.01 4.29", "H -2.31 1.54 2.83", "H -3.01 2.74 3.92", "H -0.71 3.92 4.23", "H -0.14 2.80 3.00", "H 0.71 2.90 4.56", "C -1.90 -3.65 3.42", "C -2.47 -2.30 3.81", "C -3.92 -2.17 3.39", "C -2.33 -2.06 5.31", "O -1.75 -1.27 3.07", "H -2.01 -3.80 2.34", "H -0.84 -3.72 3.67", "H -2.45 -4.46 3.92", "H -4.01 -2.32 2.31", "H -4.54 -2.93 3.88", "H -4.32 -1.18 3.63", "H -2.71 -1.08 5.59", "H -1.29 -2.14 5.63", "H -2.90 -2.82 5.86"], "nearest_atoms_of_the_slab": ["Cu 0.00 0.00 0.00", "Cu -4.37 -2.52 -0.07", "Cu -2.18 -3.78 -0.07", "Cu 2.21 1.29 -0.09", "Cu 0.01 2.56 -0.09", "Cu 2.20 -1.26 -0.08", "Cu -2.20 1.28 -0.08", "Cu 2.19 -3.77 -0.05", "Cu -2.20 -1.26 -0.05", "Cu 4.37 0.01 -0.06", "Cu 4.37 -2.51 -0.05", "Cu -4.37 0.01 -0.06", "Cu 0.01 -5.04 -0.06", "Cu 0.01 -2.54 -0.07", "Cu -2.18 -6.29 -0.06", "Cu -4.36 -5.03 -0.06", "Cu -6.54 -1.25 -0.06", "Cu -2.18 3.79 -0.06", "Cu -4.36 2.53 -0.05", "Cu -6.54 -3.77 -0.06", "Cu 0.00 5.05 -0.05", "Cu 2.19 3.79 -0.05"]}}, "as_the_other_functionals_relaxed_it": {"rev-vdW-DF2": {"lattice_longer_by_percent": 1.3, "bond_from_its_O_to_Cu_ang": 2.16}, "vdW-DF2": {"lattice_longer_by_percent": 5.4, "bond_from_its_O_to_Cu_ang": 2.31}}, "orbital_levels_from_the_vacuum_eV": {"about": "An empty level within 1.2 eV of the vacuum is left out.", "r²SCAN+rVV10": {"free_adsorbate": {"highest_filled": -6.51}}}, "runs_below": "They are those on the slab with its adsorbate, and any that ran out of memory. The references' had like inputs, and are left out with their warnings. The first steps were stopped after six on purpose, which the DFT code can call a failure.", "run_times": ["relaxations with a learned potential, and not DFT (153 atoms): 61 s on one shared H100.", "search for poses with the learned potential PET-MAD-S 1.6.0 and D3 (153 atoms): 2,544 s on 16 vCPUs (AMD EPYC).", "r²SCAN+rVV10 first steps from several poses in the DFT code, 3 runs (153 atoms): 1,704 to 2,048 s each on 8 vCPUs (AMD EPYC).", "r²SCAN+rVV10 relaxation, 5 runs (153 atoms): 299 to 1,799 s each on 8 vCPUs (AMD EPYC).", "r²SCAN+rVV10 single point, 4 runs (153 atoms): 453 to 1,259 s each on 16 vCPUs (AMD EPYC, Intel Xeon).", "rev-vdW-DF2 relaxation (153 atoms): 758 s on 8 vCPUs (AMD EPYC).", "rev-vdW-DF2 single point (153 atoms): 74 s on 32 vCPUs (AMD EPYC).", "run in the DFT code that needed more memory: 240 s on 8 vCPUs (Intel Xeon).", "vdW-DF2 relaxation (153 atoms): 663 s on 16 vCPUs (AMD EPYC).", "vdW-DF2 single point (153 atoms): 109 s on 32 vCPUs (AMD EPYC)."]}